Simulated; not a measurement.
{"formula": "CrCoP", "space_group": "P-62m", "property": "magnetic ground state among collinear orders", "method": {"name": "r²SCAN", "program": "dft", "known_error": "On metals of V to Ni other than oxides and halides in our tests, it told rightly whether a magnet has a net moment or is an antiferromagnet in 82 of 96, made strong magnets' net moments 14% too large on average, and gave moments to 13 of 22 that have no magnetic order. Its competing phases and elements may have used any of our builds. Put on one zero, their energies agreed within 0.13 meV per atom in nine of ten, but about one magnetic run in fifty ended in another state."}, "notes": ["The moments are spins alone, and a site's is that within a sphere whose radius is about 0.4 of its atom's shortest bond.", "A label such as P1 counts that element's sites, in the structure's order.", "r²SCAN puts the magnetic metals Cr, Fe and Co too low in energy beside many of their compounds, so one that has been made can seem unstable, most of all where that element is among its competing phases.", "Plain r²SCAN's moments in the antiferromagnetic metals that we tested were about right where the measured ones are large, but 1 to 2 μB too high where those are about 2 μB or less. Plain r²SCAN also gives moments, small or large, to many metals that have no magnetic order.", "r²SCAN's large moments on Cr made several metals' volumes over 5% too large in our tests."], "caution": "Some of these results are doubtful; see the notes after them.", "structure": {"cell": {"a": 5.816, "c": 3.524}, "sites": [["Cr", "3f", 0.4125, 0, 0], ["Co", "3g", 0.7459, 0, 0.5], ["P", "1a", 0, 0, 0], ["P", "2d", "1/3", "2/3", 0.5]], "relaxed_in": "r²SCAN", "starting_structure": "a calculated one from the Open Quantum Materials Database"}, "values": {"magnetic_order": "antiferromagnetic", "kind_of_order_is_decided_in_this_method": true, "net_moment_μB_per_formula_unit": 0.0, "site_moments_μB": {"Cr": [2.67, -2.67, 2.59, -2.59], "Co": [0.51, -0.51, 0.42, -0.42], "P1": [0.04, -0.04]}, "list_of_orders": [{"order": "parallel spins (0.9 μB on Co)", "energy_meV_per_magnetic_atom": 0}, {"order": "spins opposed in none of the Co–Co pairs at 2.57 Å, none of the Co–Cr pairs at 2.69 Å, 1/4 at 2.71 Å and 1/3 of the Cr–Cr pairs at 3.15 Å (0.2 to 0.9 μB on only 2/3 of the Co)", "energy_meV_per_magnetic_atom": 6.8}, {"order": "the ground state's order (spins opposed in 2/3 of the Co–Co pairs at 2.57 Å, 1/3 of the Co–Cr pairs at 2.69 Å, 1/3 at 2.71 Å and 2/3 of the Cr–Cr pairs at 3.15 Å)", "energy_meV_per_magnetic_atom": 15.7}]}, "ground_state": {"method": "r²SCAN", "program": "dft", "energy_above_hull_meV_per_atom": 15}, "notes_on_the_results": {"notes": ["By their coarse meshes of k-points, the list's energies can be several meV off.", "The crystal lies 15 meV per atom above another structure of this formula, one from the Materials Project in space group Pnma.", "Spins are parallel out to 2.62 Å, and opposed in half of the Co–Cr pairs at 2.74 Å and in 2/3 of the Cr–Cr pairs at 3.04 Å. That leaves out the Co atoms with smaller moments.", "This is the lowest state found from 12 collinear starts. The list's distances and energies, per magnetic atom, are from rougher runs with fewer k-points, on the structure relaxed from parallel spins. With the two compared states relaxed and with the full k-points, this state lies 36 meV per magnetic atom below parallel spins. The list leaves out further states, from +18.8 up. The atoms that count as magnetic here are all of the Cr and 2/3 of the Co.", "By our own fit to the orders' energies, the couplings compete. So a non-collinear order, which this search leaves out, is likely to be lower.", "In its magnetic order, a distortion strains the crystal by up to 0.5% and shifts atoms by up to 0.03 Å, which is averaged out in the structure that is given."]}}